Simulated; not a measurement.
{"material": "amorphous Zn₅₅In₁₆Sn₁₅Si₁₄ oxide", "family": "amorphous oxide semiconductors", "design": {"base": "Zn", "second": "Si", "second_percent": 14, "third": "In", "third_percent": 16, "fourth": "Sn", "fourth_percent": 15}, "nominal_atomic_percent": {"In": 6.75, "O": 57.81, "Si": 5.91, "Sn": 6.33, "Zn": 23.21}, "method": "One cell of this glass, which learned potentials quenched from the melt and DFT then relaxed. One cell's values scatter about the glass's. Springs kept the hot anions from pairing. So fast a quench leaves more disorder than a real glass has, and the composition may really crystallise or unmix. VASP then calculated the cells in r²SCAN+rVV10 at one k-point, without spin. A cell counts as relaxed if no force is over 0.15 eV/Å. A learned potential proposes how the ions follow a strain or a field, and directions in which it slides are pinned. That can leave one cell's modulus a fifth too high. The moduli are Voigt's averages, an upper bound. Neighbours are counted within 1.32 times the cation's usual distance to its three nearest anions, and their means are over the cations. The mean bond length averages each kind of bond's median. The formation energy is from the elements' crystals and molecules, whose runs had their own cutoff and k-meshes, with no correction. The electrons' responses are plain r²SCAN's. The spectrum is of independent electrons on a finer mesh, with the empty bands raised by HSE06's shift. Tauc's line is fitted where α is 30,000 to 200,000 per cm, and no gap is given where it ends well below the cells' lowest transitions. The index is at 633 nm, from ε∞ in a finite field, with that spectrum's dispersion.", "check_against_measurements": {"summary": "Against measurements on dense films and bulk glasses of oxides and oxynitrides, this method's mean error, and its root-mean-square error in a change, were: density 1% low and 5% (45 cases); Young's modulus 18% low and 21% (29 cases); index 1% high and 3% (34 cases); dielectric constant κ 3% low and 37% (76 cases); Tauc gap 13% low and 23% (31 cases, and 1 with no value). Over amorphous materials of all sorts, they were 1% high and 2% for 50 bond lengths, and 1% high and 13% for 53 coordination numbers. No formation energy or thermal conductivity was compared.", "properties": {"density": {"bar": "met", "least_change_taken_as_resolved": "12%"}, "Young's modulus": {"bar": "missed, with an error in a change of 21% (23% among films), against a bar of 11% and 64% for predicting no change", "least_change_taken_as_resolved": "26%"}, "refractive index": {"bar": "missed, with an error in a change of 4.1% among films, against a bar of 3.5% and 19% for predicting no change", "least_change_taken_as_resolved": "7%"}, "dielectric constant κ": {"bar": "missed, with an error in a change of 37% (45% among films), against a bar of 15% and 90% for predicting no change", "least_change_taken_as_resolved": "57%"}, "mean bond length": {"bar": "missed, with an error in a change of 2.7% among films, against a bar of 2% and 22% for predicting no change", "least_change_taken_as_resolved": "4%"}, "mean coordination number": {"bar": "missed, with an error in a change of 13% (15% among films), against a bar of 10% and 69% for predicting no change", "least_change_taken_as_resolved": "17%"}}}, "atoms_in_the_cell": {"In": 6, "O": 58, "Si": 6, "Sn": 7, "Zn": 23}, "density_g_per_cm3": 5.636, "youngs_modulus_gpa": 115.621, "mean_coordination": 4.786, "mean_bond_length_angstrom": 2.005, "formation_energy_ev_per_atom": -1.913, "bulk_modulus_gpa": 119.448, "shear_modulus_gpa": 43.185, "failures": [], "structure_from_the_learned_potential": {"cubic_cell_side_angstrom": 10.701, "positions_angstrom": {"In": [[3.133, 2.205, 9.913], [7.216, 6.575, 4.682], [1.928, 5.613, 3.797], [7.303, 6.445, 0.673], [2.919, 7.987, 8.164], [8.385, 1.358, 3.464]], "O": [[3.007, 9.603, 4.326], [3.558, 1.803, 1.401], [4.823, 0.424, 6.485], [8.846, 1.843, 5.503], [3.596, 9.485, 1.221], [5.355, 0.11, 3.113], [10.693, 3.317, 7.586], [7.449, 10.351, 7.542], [3.285, 1.548, 4.309], [2.597, 1.345, 7.891], [0.902, 7.784, 4.389], [7.6, 10.125, 4.04], [8.706, 4.553, 4.349], [9.959, 0.463, 8.25], [6.595, 2.599, 4.44], [6.16, 5.028, 5.679], [4.626, 3.921, 2.876], [9.298, 8.703, 8.705], [10.288, 6.805, 6.381], [3.88, 3.459, 6.339], [5.14, 5.459, 8.368], [8.717, 2.576, 10.196], [10.18, 2.745, 3.087], [1.423, 0.434, 2.715], [2.409, 6.116, 7.228], [10.424, 6.262, 9.218], [5.81, 8.2, 3.991], [1.064, 1.425, 10.255], [8.989, 4.507, 1.538], [8.932, 7.729, 0.837], [7.527, 7.636, 6.575], [9.019, 7.548, 4.121], [7.398, 2.497, 1.836], [2.729, 6.693, 9.942], [5.258, 6.846, 0.607], [7.946, 10.614, 10.008], [2.102, 3.706, 2.645], [1.183, 1.373, 5.704], [4.566, 7.634, 6.708], [1.228, 4.165, 5.3], [6.955, 4.395, 10.683], [2.026, 9.559, 7.149], [0.023, 5.527, 2.977], [4.913, 8.821, 9.117], [3.78, 6.106, 4.617], [1.477, 8.932, 9.786], [9.408, 0.237, 1.999], [6.815, 2.847, 7.724], [5.106, 1.414, 9.298], [3.676, 4.013, 0.377], [2.919, 6.712, 2.228], [6.704, 5.837, 2.732], [7.419, 6.612, 9.18], [9.882, 9.451, 5.718], [6.676, 9.118, 1.651], [8.516, 4.889, 7.165], [2.413, 3.833, 8.755], [0.643, 8.417, 1.623]], "Si": [[8.665, 10.188, 8.619], [9.696, 4.287, 3.035], [8.069, 3.436, 0.693], [6.328, 9.543, 3.197], [10.216, 7.941, 5.205], [3.475, 3.402, 1.856]], "Sn": [[8.962, 6.813, 7.913], [7.641, 3.45, 5.946], [2.371, 7.966, 0.757], [2.902, 0.212, 5.961], [4.253, 5.53, 6.535], [3.458, 0.238, 2.694], [1.869, 3.055, 6.955]], "Zn": [[1.42, 5.474, 8.85], [0.274, 0.904, 1.206], [4.688, 2.778, 4.595], [6.912, 4.635, 8.665], [4.769, 6.244, 2.536], [9.978, 7.243, 2.411], [10.447, 7.97, 10.217], [8.421, 9.683, 1.006], [4.025, 8.069, 4.872], [7.032, 1.655, 9.504], [1.098, 9.36, 3.351], [6.566, 3.908, 2.939], [5.445, 10.363, 8.143], [10.344, 2.338, 9.168], [7.835, 9.498, 5.842], [6.015, 7.479, 8.057], [1.269, 10.601, 8.758], [5.258, 8.835, 0.323], [10.305, 4.757, 6.21], [4.314, 5.549, 10.132], [1.293, 2.321, 3.884], [10.161, 0.689, 6.275], [4.98, 2.183, 7.43]]}}, "structure_relaxed_by_dft": {"cubic_cell_side_angstrom": 10.668, "positions_angstrom": {"In": [[3.129, 2.188, 9.882], [7.198, 6.548, 4.68], [1.924, 5.608, 3.777], [7.268, 6.432, 0.684], [2.896, 7.959, 8.135], [8.35, 1.349, 3.454]], "O": [[2.991, 9.572, 4.301], [3.55, 1.799, 1.389], [4.816, 0.41, 6.446], [8.822, 1.833, 5.488], [3.588, 9.472, 1.215], [5.348, 0.117, 3.098], [10.649, 3.307, 7.535], [7.419, 10.32, 7.521], [3.282, 1.55, 4.292], [2.598, 1.337, 7.856], [0.915, 7.744, 4.375], [7.583, 10.088, 4.035], [8.714, 4.556, 4.376], [9.927, 0.469, 8.233], [6.588, 2.593, 4.414], [6.143, 5.001, 5.67], [4.602, 3.921, 2.87], [9.28, 8.673, 8.677], [10.249, 6.776, 6.367], [3.87, 3.445, 6.314], [5.123, 5.433, 8.341], [8.697, 2.581, 10.149], [10.135, 2.733, 3.07], [1.415, 0.446, 2.708], [2.392, 6.085, 7.2], [10.387, 6.237, 9.211], [5.786, 8.166, 3.979], [1.067, 1.426, 10.22], [8.939, 4.497, 1.539], [8.898, 7.701, 0.833], [7.501, 7.605, 6.567], [8.994, 7.529, 4.115], [7.364, 2.466, 1.816], [2.711, 6.665, 9.905], [5.228, 6.836, 0.625], [7.917, 10.579, 9.988], [2.079, 3.706, 2.61], [1.181, 1.369, 5.681], [4.546, 7.61, 6.694], [1.236, 4.152, 5.256], [6.907, 4.376, 10.65], [2.009, 9.52, 7.107], [0.025, 5.517, 2.95], [4.88, 8.792, 9.094], [3.786, 6.088, 4.589], [1.487, 8.914, 9.743], [9.39, 0.223, 2.012], [6.795, 2.813, 7.707], [5.084, 1.395, 9.273], [3.676, 4.0, 0.359], [2.895, 6.698, 2.216], [6.698, 5.814, 2.733], [7.389, 6.604, 9.179], [9.87, 9.425, 5.708], [6.663, 9.077, 1.648], [8.475, 4.865, 7.177], [2.398, 3.806, 8.728], [0.637, 8.404, 1.602]], "Si": [[8.638, 10.155, 8.597], [9.665, 4.28, 3.029], [8.03, 3.421, 0.683], [6.312, 9.508, 3.191], [10.196, 7.914, 5.194], [3.46, 3.4, 1.837]], "Sn": [[8.929, 6.781, 7.908], [7.623, 3.429, 5.939], [2.374, 7.949, 0.747], [2.891, 0.212, 5.935], [4.24, 5.508, 6.51], [3.449, 0.245, 2.683], [1.863, 3.052, 6.919]], "Zn": [[1.408, 5.442, 8.844], [0.27, 0.901, 1.195], [4.685, 2.774, 4.58], [6.892, 4.615, 8.64], [4.752, 6.248, 2.562], [9.941, 7.231, 2.401], [10.423, 7.954, 10.199], [8.408, 9.649, 1.009], [4.005, 8.054, 4.867], [7.012, 1.644, 9.46], [1.097, 9.333, 3.336], [6.535, 3.891, 2.909], [5.42, 10.321, 8.11], [10.322, 2.345, 9.132], [7.812, 9.456, 5.829], [5.99, 7.45, 8.051], [1.257, 10.575, 8.716], [5.252, 8.825, 0.322], [10.274, 4.75, 6.163], [4.31, 5.541, 10.107], [1.287, 2.318, 3.862], [10.135, 0.682, 6.253], [4.958, 2.169, 7.404]]}}, "run_times": ["melt and quench on the learned potential PET-MAD-S 1.6 (with VASP's single points, to correct its pressure), 6 runs (97 to 102 atoms): 2,104 to 3,759 s each on 16 vCPUs (AMD EPYC, Intel Xeon).", "r²SCAN+rVV10 relaxation in VASP, 6 runs (97 to 102 atoms): 650 to 3,074 s each on 16 vCPUs (AMD EPYC, Intel Xeon).", "r²SCAN response to a field in VASP, 4 runs (97 to 102 atoms): 1,367 to 4,807 s each on 16 vCPUs (AMD EPYC, Intel Xeon).", "r²SCAN+rVV10 force constants in VASP, 4 runs (97 to 102 atoms): 1,511 to 2,355 s each on 16 vCPUs (Intel Xeon).", "r²SCAN+rVV10 elastic constants in VASP, 6 runs (97 to 102 atoms): 2,117 to 4,801 s each on 16 vCPUs (AMD EPYC, Intel Xeon).", "HSE06 levels in VASP, 4 runs (97 to 102 atoms): 246 to 339 s each on 16 vCPUs (AMD EPYC, Intel Xeon).", "r²SCAN optical spectrum in VASP, 4 runs (97 to 102 atoms): 1,626 to 2,179 s each on 16 vCPUs (AMD EPYC, Intel Xeon)."]}